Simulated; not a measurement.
{"formula": "LiZnF4", "space_group": "P2_1/c", "property": "effective masses", "method": {"name": "r²SCAN without spin–orbit coupling or phonons, as the bare bands' conductivity masses, averaged over each edge's carriers at 300 K", "program": "The DFT code and BoltzTraP2 26.3.1"}, "notes": ["A carrier's mass is the harmonic mean over directions.", "The distance to the next band is the least at one k-point, among the states within 0.1 eV of the edge.", "A density-of-states mass is that of one band with both spins which would hold as many carriers.", "The moments are held in their order, which a real crystal may have lost at 300 K. Another order, even of nearly the same energy, can halve or double a heavy mass.", "Coordinates of k are in the reciprocal axes of the conventional cell.", "The remaining notes are on the crystal's structure and ground state.", "r²SCAN can choose the wrong magnetic order, or give one to a crystal that really has none."], "caution": "Some of these results are doubtful; see the notes after them.", "structure": {"cell": {"a": 5.377, "b": 4.589, "c": 5.633, "beta": 113.21}, "sites": [["Li", "2a", 0, 0, 0], ["Zn", "2d", 0.5, 0, 0.5], ["F", "4e", 0.1654, 0.1806, 0.3528], ["F", "4e", 0.3528, 0.7136, 0.6448]], "relaxed_in": "r²SCAN", "starting_structure": "a calculated one from the Alexandria database"}, "values": {"electron_mass_mₑ": 3.4, "electron_masses_by_direction_mₑ": {"at 10° from c": 1.9, "at 10° from the normal to the bc plane": 5.7, "along b": 6.0}, "electron_density_of_states_mass_mₑ": 3.5, "effective_density_of_conduction_states_at_300_K_per_cm3": 1.6e+20, "conduction_bottom_at": "near k = (0.57, 0, −0.3)", "distance_to_the_next_conduction_band_of_its_spin_eV": 0.03, "distance_to_the_conduction_bottom_of_the_other_spin_eV": "over 5", "hole_mass_mₑ": 3.7, "hole_masses_by_direction_mₑ": {"at 6° from [101]": 2.8, "at 3° from [10−1]": 3.8, "along b": 4.9}, "hole_density_of_states_mass_mₑ": 2.5, "effective_density_of_valence_states_at_300_K_per_cm3": 1e+20, "valence_top_at": "Γ", "distance_to_the_next_valence_band_of_its_spin_eV": 0.1, "distance_to_the_valence_top_of_the_other_spin_eV": 0.13}, "ground_state": {"method": "r²SCAN", "program": "dft", "energy_above_hull_meV_per_atom": 24, "magnetic_order": "ferromagnetic"}, "notes_on_the_results": {"notes": ["Electrons, whose edge lies at a point near k = (0.57, 0, −0.3): 1.86 mₑ at 10° from c, 5.69 at 10° from the normal to the bc plane and 5.97 along b, with a harmonic mean of 3.40. Their density-of-states mass, that of one band with both spins which would hold as many carriers as all their valleys do, is 3.51 mₑ. At the edge's own wavevector, the next band of its spin lies 0.22 eV higher. Among the states within 0.1 eV of the edge, that vertical distance falls to about 0.03 eV. The other spin's edge lies about 7.02 eV higher.", "HSE06 puts the conduction bottom at zone-boundary point k = (0.5, 0, 0), so the electrons' masses may differ from these.", "The gap of these bands, 0.48 eV, is well under HSE06's, 1.64, so their edges may be other states than the real ones, or have other shapes.", "The remaining notes are on the crystal's structure and ground state.", "In r²SCAN, a gap as narrow as this crystal's is often half the real one, or less."], "on_the_method": {"known_error": "We have no test on magnets or on bands as narrow as its electrons' and holes', whose masses depend strongly on the functional, and whose real carriers often hop as small polarons."}}, "run_times": {"this_property": ["r²SCAN single point with band energies, 6 runs (12 atoms, 288 k-points, spin-polarised): from 11 s (bands at 1 k-point) to 37 s (bands at 320 k-points) on 16 vCPUs (Intel Xeon), summing to 2.2 min.", "BoltzTraP2, band interpolation and Boltzmann transport (12 atoms, 10 bands, 633 irreducible k-points): 11 s on 4 vCPUs (AMD EPYC).", "Together these used 35 vCPU-minutes."]}}